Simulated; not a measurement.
{"formula": "Na2CaP4O12", "space_group": "P4/nbm", "property": "relaxed structure and formation energy", "method": {"name": "r²SCAN", "program": "dft", "known_error": "On oxides and halides in our tests, it missed measured formation enthalpies by 0.07 eV per atom and volumes by 1% on average. Its competing phases and elements may have used any of our builds. Put on one zero, their energies agreed within 0.13 meV per atom in nine of ten, but about one magnetic run in fifty ended in another state."}, "notes": ["A learned potential took the relaxation's first steps, and DFT finished it. No distortion of lower symmetry was looked for, except any that an order of spins or orbitals brings, so the crystal may be unstable against one.", "The hull is built from a list of measured and predicted phases of these elements, in the same method. Most of those were relaxed by a learned potential and then loosely by DFT, which in a few left the potential's cell as it was.", "A label such as O1 counts that element's sites, in the structure's order.", "The formation energy is relative to bcc Na, fcc Ca, black P (measured enthalpies usually start from red P or else from white P, which lies higher) and O₂ molecules.", "Our list of phases has no other structure of this formula, so none was compared.", "The gap in r²SCAN is typically 20 to 30% too narrow, by our tests."], "structure": {"origin_choice": 2, "cell": {"a": 9.645, "c": 4.95}, "sites": [["Na", "4e", 0, 0, 0], ["Ca", "2a", 0.25, 0.25, 0], ["P", "8l", 0.5319, 0.25, 0.5], ["O", "8m", 0.1369, 0.8631, 0.3712], ["O", "16n", 0.0436, 0.1889, 0.2672]], "relaxed_in": "r²SCAN", "before_relaxation": {"source": "a measured one from the Crystallography Open Database", "space_group": "P4/nbm", "origin_choice": 2, "cell": {"a": 9.568, "c": 4.909}, "sites": [["Na", "4e", 0, 0, 0], ["Ca", "2a", 0.25, 0.25, 0], ["P", "8l", 0.5325, 0.25, 0.5], ["O", "8m", 0.1371, 0.8629, 0.3714], ["O", "16n", 0.0434, 0.1902, 0.2674]]}}, "values": {"formation_energy_eV_per_atom": -2.567, "energy_above_hull_meV_per_atom": 0, "cohesive_energy_eV_per_atom": 5.3, "band_gap_eV": 6.35, "gap_is_direct": true, "least_direct_gap_eV": 6.35, "density_g_per_cm3": 2.9, "volume_Å3_per_atom": 12.12, "magnetic_order": "none", "dimensions_of_bonding": 3, "is_polar": false, "nearest_neighbours_Å": {"P–O": 1.48, "Na–O": 2.29, "Ca–O": 2.46}, "neighbours": {"Na": "6 O (4 at 2.29 and 2 at 2.62 Å) [NaO₆ octahedron, uneven bonds, angles 84 to 96°]", "Ca": "8 O at 2.46 Å", "P": "4 O (2 at 1.48 and 2 at 1.62 Å)", "O1": "2 P at 1.62 Å (133° apart) and 1 Na at 2.62 Å", "O2": "1 P at 1.48 Å, 1 Na at 2.29 Å and 1 Ca at 2.46 Å"}, "shortest_distances_of_other_pairs_Å": {"Na–Ca": 3.41}, "lowest_mixture_of_other_formulas": [{"formula": "NaCaP3O9", "space_group": "P-1", "share_of_atoms": 0.737, "formation_energy_eV_per_atom": -2.617, "structure_is_from": "the Materials Project"}, {"formula": "NaPO3", "space_group": "P-1", "share_of_atoms": 0.263, "formation_energy_eV_per_atom": -2.407, "structure_is_from": "the Materials Project"}], "energy_above_that_mixture_meV_per_atom": -5}, "measured": ["Measured at an unlisted temperature: a = 9.568 Å and c = 4.909 Å (European Journal of Solid State Inorganic Chemistry 33, 15, 1996; COD 1008729). The relaxed volume is 2.5% larger. In the measured cell, the relaxed fractional coordinates put every atom within 0.02 Å of its measured place.", "Measured: volume 11.83 Å³/atom (diffraction)."], "notes_on_the_results": {"notes": ["Through its 6 O, Na shares edges with 2 Ca, and corners with 8 P. Through its 8 O, Ca shares edges with 4 Na, and corners with 8 P. Through its 4 O, P shares corners with 4 Na, 2 Ca and 2 P (P–O–P 133°).", "The relaxed crystal is itself among the listed phases, one from the Materials Project, and the Materials Project or the COD lists a sample in its space group.", "No moments survive from a start with parallel spins.", "The band gap is direct, at Γ."]}, "run_times": {"relaxation_and_ground_state": ["The learned potential PET-MAD, first guess at the structure, which DFT may not use (38 atoms): 11 s on 4 vCPUs (Intel Xeon).", "r²SCAN single point (38 atoms, 24 k-points, spin-polarised): 30 s on 4 vCPUs (AMD EPYC).", "r²SCAN single point (38 atoms, 80 k-points): 12 s on 16 vCPUs (AMD EPYC).", "r²SCAN relaxation (38 atoms, 24 k-points, 6 steps): 10 s on 16 vCPUs (AMD EPYC).", "r²SCAN single point with band energies (38 atoms, 24 k-points, bands at 39 k-points): 16 s on 16 vCPUs (AMD EPYC).", "r²SCAN single point with band energies (38 atoms, 24 k-points, bands at 3 k-points): 18 s on 4 vCPUs (AMD EPYC).", "Together these used 14 vCPU-minutes."]}}